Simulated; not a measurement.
{"formula": "Cu7Ag", "space_group": "I4/mmm", "property": "electric field gradients and quadrupole couplings", "method": {"name": "r²SCAN", "program": "dft", "known_error": "In our tests on 74 crystals, 83 quadrupole couplings of various elements lay typically 10% from the measured ones, and within 25% four times in five, though small ones can be far off."}, "caution": "Some of these results are doubtful; see the notes after them.", "structure": {"cell": {"a": 3.659, "c": 14.571}, "sites": [["Cu", "2a", 0, 0, 0], ["Cu", "4e", 0, 0, 0.2501], ["Cu", "8g", 0, 0.5, 0.1314], ["Ag", "2b", 0, 0, 0.5]], "relaxed_in": "r²SCAN", "starting_structure": "a calculated one from the Open Quantum Materials Database"}, "values": {"sites": null}, "ground_state": {"method": "r²SCAN", "program": "dft", "energy_above_hull_meV_per_atom": 55, "magnetic_order": "none"}, "notes_on_the_results": {"notes": ["The gradients are for atoms at rest. Vzz is the tensor's principal value of largest size, in 10²¹ V/m², and η its asymmetry. C_Q is the size of eQVzz/h, for ⁶³Cu, which has spin 3/2 and Q = −220 mb (Stone, IAEA, INDC(NDS)-0833, 2021). A site's number counts its element's sites in the structure's order. None is given as a value, since a gradient at Cu didn't settle.", "At Cu1, Vzz = +0.76 along c and η = 0, so ⁶³Cu has C_Q = 4.06 MHz and its NQR line at 2.03 MHz. A coarser mesh of k-points changes it by 5%.", "The gradient at Cu2 didn't settle, since its Vzz of about +0.03 changes by 0.05 on a coarser mesh of k-points.", "At Cu3, Vzz = +0.21 at right angles to c and η = 0.03, so ⁶³Cu has C_Q = 1.13 MHz and its NQR line at 0.565 MHz. A coarser mesh of k-points changes it by 20%.", "By Löwdin's projections, Cu1's d orbitals hold 9.82 electrons, and dxy + dx²−y² − (dxz + dyz)/2 − dz² is 0.00, with z along the axis of Vzz; Cu3's d orbitals hold 9.81 electrons, and dxy + dx²−y² − (dxz + dyz)/2 − dz² is 0.00, with z along the axis of Vzz. These counts move charge from anions to cations, so they compare only between sites with like neighbours, and to about 0.03 electron. A positive imbalance makes Vzz more positive, but uneven p orbitals, which aren't counted, often outweigh it.", "Vzz at other sites: Ag −0.20. Vzz at Ag is unsure, since it changes much with the k-points.", "At another element's site that isn't called unsure, a coarser mesh of k-points may change the gradient by up to a quarter, or by 0.04 × 10²¹ V/m² where it is small."]}, "run_times": {"this_property": ["r²SCAN single point with electric field gradients (8 atoms, 4,096 k-points): 24 s on 16 vCPUs (AMD EPYC).", "r²SCAN single point with electric field gradients (8 atoms, 1,944 k-points): 29 s on 4 vCPUs (AMD EPYC).", "r²SCAN single point (8 atoms, 1,125 k-points): 24 s on 4 vCPUs (AMD EPYC).", "Together these used 9.9 vCPU-minutes."]}}